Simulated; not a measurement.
{"material": "amorphous Sn₀.₈Hf₀.₂O₂ on GaN", "family": "amorphous insulators on GaN and silicon carbide", "design": {"channel": "GaN", "host": "Sn", "guest": "Hf", "share": 0.2, "nitrogen": 0}, "what": "one periodic stack of amorphous Sn₀.₈Hf₀.₂O₂ and GaN(0001), with two interfaces", "formula": "Ga120Hf8Sn32H18N120O89", "method": "Quenched from the melt with the learned potential PET-MAD, and partly relaxed in r²SCAN with the channel's inner planes held. The barriers use this stack's line-up, HSE06 edges for the channel, and dielectric-dependent PBE0 edges for the vibrating glass. The channel is two mirrored halves, whose backs are capped with hydrogen and face each other across a gap.", "check_against_measurements": {"summary": "Barriers for holes were compared with 18 photoemission values from three groups, mostly of simple oxides on GaN. A change of insulator within one group's values was 0.63 eV off, against 1.03 eV for predicting no change, but among the metal oxides alone it was hardly better than predicting no change. Barriers for electrons failed the same check (1.6 eV off, no better than no change), and oxynitrides, the interface's own dipole and the other properties are unchecked.", "properties": {"barrier for holes": {"bar": "missed, with an error in a change of 0.63 eV, where 0.5 was allowed and predicting no change gives 1.03", "least_change_taken_as_resolved": "0.65 eV"}}, "failed": {"barrier for electrons": "an error in a change of 1.63 eV, against a bar of 0.50 and 1.60 for predicting no change"}}, "known_limit": "Against 12 measured cases on GaN and SiC, ten of this method's conduction edges were within about 0.8 eV, as often high as low. MgO's was about 3 eV too low, and that of an oxide of Al and Ti 1.5 eV too high. So a change in the barrier for electrons between insulators was no better than predicting none.", "caveats": ["By our own rule, a cell is partly crystallised if its cations' strongest Bragg peak is over half a perfect crystal's. Glassy ones have 0.15 to 0.4 of it, and some lie between.", "The hybrid's gaps of these glasses can miss those of real films by about 2 eV either way. Silica's is 9.9 eV against a measured 8.9 (Afanas'ev and Stesmans, 2000), and MgO's barriers on GaN are 2.3 eV for holes and 0.1 for electrons, against a measured 1.2 and 2.8 (Supardan and colleagues, 2019)."], "quench_ps": 13.8, "partly_crystallised": false, "strongest_bragg_peak_of_the_cations": 0.391, "barriers_ev": {"electrons": -0.83, "holes": 1.28}, "r2scan_gap_at_one_k_point_ev": 1.613, "largest_force_left_ev_angstrom": 0.111, "structure_from_learned_potential": {"lattice_angstrom": [[9.567, 5.524, 0.0], [-9.567, 5.524, 0.0], [0.0, 0.0, 46.67]], "sites_fractional": [["Ga", 0.0067, 0.5037, 0.599], ["Ga", 0.1712, 0.8342, 0.602], ["Ga", 0.0023, 0.9973, 0.5991], ["Ga", 0.1783, 0.3355, 0.6], ["Ga", 0.3357, 0.6704, 0.6012], ["Ga", 0.3401, 0.1666, 0.6029], ["Ga", 0.5094, 0.5023, 0.6008], ["Ga", 0.6677, 0.8293, 0.6032], ["Ga", 0.5072, 0.0002, 0.5999], ["Ga", 0.6683, 0.3298, 0.5995], ["Ga", 0.8408, 0.6701, 0.6007], ["Ga", 0.8449, 0.1718, 0.6033], ["N", 0.1711, 0.6696, 0.5864], ["N", 0.3392, 0.0013, 0.588], ["N", 0.173, 0.1649, 0.5872], ["N", 0.3425, 0.5058, 0.588], ["N", 0.5047, 0.8328, 0.5873], ["N", 0.503, 0.3326, 0.587], ["N", 0.6734, 0.6687, 0.5873], ["N", 0.8331, 0.9993, 0.5886], ["N", 0.6759, 0.1662, 0.5871], ["N", 0.8353, 0.4995, 0.5875], ["N", 0.0057, 0.8334, 0.5864], ["N", 0.01, 0.3366, 0.5872], ["Ga", 0.1676, 0.6677, 0.5452], ["Ga", 0.3337, 0.0003, 0.5461], ["Ga", 0.168, 0.1662, 0.5456], ["Ga", 0.3347, 0.5012, 0.5458], ["Ga", 0.5009, 0.8331, 0.5457], ["Ga", 0.4997, 0.3328, 0.5455], ["Ga", 0.6676, 0.6675, 0.5457], ["Ga", 0.8323, 0.9998, 0.5463], ["Ga", 0.6683, 0.1662, 0.5455], ["Ga", 0.8333, 0.5002, 0.5455], ["Ga", 0.0009, 0.8331, 0.5452], ["Ga", 0.0008, 0.3331, 0.5456], ["N", 0.0, 0.5, 0.5318], ["N", 0.1667, 0.8333, 0.5318], ["N", 0.0, 0.0, 0.5318], ["N", 0.1667, 0.3333, 0.5318], ["N", 0.3333, 0.6667, 0.5318], ["N", 0.3333, 0.1667, 0.5318], ["N", 0.5, 0.5, 0.5318], ["N", 0.6667, 0.8333, 0.5318], ["N", 0.5, 0.0, 0.5318], ["N", 0.6667, 0.3333, 0.5318], ["N", 0.8333, 0.6667, 0.5318], ["N", 0.8333, 0.1667, 0.5318], ["Ga", 0.0, 0.5, 0.4899], ["Ga", 0.1667, 0.8333, 0.4899], ["Ga", 0.0, 0.0, 0.4899], ["Ga", 0.1667, 0.3333, 0.4899], ["Ga", 0.3333, 0.6667, 0.4899], ["Ga", 0.3333, 0.1667, 0.4899], ["Ga", 0.5, 0.5, 0.4899], ["Ga", 0.6667, 0.8333, 0.4899], ["Ga", 0.5, 0.0, 0.4899], ["Ga", 0.6667, 0.3333, 0.4899], ["Ga", 0.8333, 0.6667, 0.4899], ["Ga", 0.8333, 0.1667, 0.4899], ["N", 0.1667, 0.6667, 0.4762], ["N", 0.3333, 1.0, 0.4762], ["N", 0.1667, 0.1667, 0.4762], ["N", 0.3333, 0.5, 0.4762], ["N", 0.5, 0.8333, 0.4762], ["N", 0.5, 0.3333, 0.4762], ["N", 0.6667, 0.6667, 0.4762], ["N", 0.8333, 1.0, 0.4762], ["N", 0.6667, 0.1667, 0.4762], ["N", 0.8333, 0.5, 0.4762], ["N", 0.0, 0.8333, 0.4762], ["N", 1.0, 0.3333, 0.4762], ["Ga", 0.1667, 0.6667, 0.4342], ["Ga", 0.3333, 1.0, 0.4342], ["Ga", 0.1667, 0.1667, 0.4342], ["Ga", 0.3333, 0.5, 0.4342], ["Ga", 0.5, 0.8333, 0.4342], ["Ga", 0.5, 0.3333, 0.4342], ["Ga", 0.6667, 0.6667, 0.4342], ["Ga", 0.8333, 1.0, 0.4342], ["Ga", 0.6667, 0.1667, 0.4342], ["Ga", 0.8333, 0.5, 0.4342], ["Ga", 0.0, 0.8333, 0.4342], ["Ga", 1.0, 0.3333, 0.4342], ["N", 0.0, 0.5, 0.4205], ["N", 0.1667, 0.8333, 0.4205], ["N", 0.0, 0.0, 0.4205], ["N", 0.1667, 0.3333, 0.4205], ["N", 0.3333, 0.6667, 0.4205], ["N", 0.3333, 0.1667, 0.4205], ["N", 0.5, 0.5, 0.4205], ["N", 0.6667, 0.8333, 0.4205], ["N", 0.5, 0.0, 0.4205], ["N", 0.6667, 0.3333, 0.4205], ["N", 0.8333, 0.6667, 0.4205], ["N", 0.8333, 0.1667, 0.4205], ["Ga", 0.0, 0.5, 0.3786], ["Ga", 0.1667, 0.8333, 0.3786], ["Ga", 0.0, 0.0, 0.3786], ["Ga", 0.1667, 0.3333, 0.3786], ["Ga", 0.3333, 0.6667, 0.3786], ["Ga", 0.3333, 0.1667, 0.3786], ["Ga", 0.5, 0.5, 0.3786], ["Ga", 0.6667, 0.8333, 0.3786], ["Ga", 0.5, 0.0, 0.3786], ["Ga", 0.6667, 0.3333, 0.3786], ["Ga", 0.8333, 0.6667, 0.3786], ["Ga", 0.8333, 0.1667, 0.3786], ["N", 0.1667, 0.6667, 0.3649], ["N", 0.3333, 1.0, 0.3649], ["N", 0.1667, 0.1667, 0.3649], ["N", 0.3333, 0.5, 0.3649], ["N", 0.5, 0.8333, 0.3649], ["N", 0.5, 0.3333, 0.3649], ["N", 0.6667, 0.6667, 0.3649], ["N", 0.8333, 1.0, 0.3649], ["N", 0.6667, 0.1667, 0.3649], ["N", 0.8333, 0.5, 0.3649], ["N", 0.0, 0.8333, 0.3649], ["N", 1.0, 0.3333, 0.3649], ["H", 0.3333, 1.0, 0.343], ["H", 0.1667, 0.1667, 0.343], ["H", 0.3333, 0.5, 0.343], ["H", 0.5, 0.8333, 0.343], ["H", 0.6667, 0.6667, 0.343], ["H", 0.6667, 0.1667, 0.343], ["H", 0.8333, 0.5, 0.343], ["H", 0.0, 0.8333, 0.343], ["H", 1.0, 0.3333, 0.343], ["Ga", 0.9939, 0.4979, 0.0018], ["Ga", 0.1632, 0.8341, 0.0006], ["Ga", 0.9976, 0.0001, 0.9988], ["Ga", 0.1617, 0.3294, 0.9997], ["Ga", 0.3278, 0.6627, 0.0014], ["Ga", 0.3268, 0.1626, 0.9981], ["Ga", 0.4951, 0.499, 0.0004], ["Ga", 0.6642, 0.8316, 0.9987], ["Ga", 0.4927, 0.9981, 0.9991], ["Ga", 0.6613, 0.3307, 0.0017], ["Ga", 0.8268, 0.6644, 0.9991], ["Ga", 0.8264, 0.1614, 0.9998], ["N", 0.1617, 0.6661, 0.0144], ["N", 0.3293, 0.9984, 0.0141], ["N", 0.1623, 0.1635, 0.0138], ["N", 0.3284, 0.4968, 0.0147], ["N", 0.4975, 0.8327, 0.0125], ["N", 0.494, 0.3311, 0.0132], ["N", 0.6626, 0.666, 0.0137], ["N", 0.829, 0.997, 0.0137], ["N", 0.6607, 0.1628, 0.0139], ["N", 0.8272, 0.4994, 0.0144], ["N", 0.994, 0.8307, 0.0128], ["N", 0.9927, 0.3294, 0.0133], ["Ga", 0.1663, 0.6671, 0.0558], ["Ga", 0.3332, 0.0003, 0.0554], ["Ga", 0.1663, 0.166, 0.0551], ["Ga", 0.3327, 0.4992, 0.0558], ["Ga", 0.5005, 0.8338, 0.0549], ["Ga", 0.4984, 0.3327, 0.0552], ["Ga", 0.6664, 0.6669, 0.0553], ["Ga", 0.8331, 0.9995, 0.0552], ["Ga", 0.6661, 0.1657, 0.0555], ["Ga", 0.8325, 0.5004, 0.0558], ["Ga", 0.999, 0.8332, 0.0549], ["Ga", 0.9992, 0.3324, 0.0553], ["N", 0.0, 0.5, 0.0694], ["N", 0.1667, 0.8333, 0.0694], ["N", 0.0, 0.0, 0.0694], ["N", 0.1667, 0.3333, 0.0694], ["N", 0.3333, 0.6667, 0.0694], ["N", 0.3333, 0.1667, 0.0694], ["N", 0.5, 0.5, 0.0694], ["N", 0.6667, 0.8333, 0.0694], ["N", 0.5, 0.0, 0.0694], ["N", 0.6667, 0.3333, 0.0694], ["N", 0.8333, 0.6667, 0.0694], ["N", 0.8333, 0.1667, 0.0694], ["Ga", 0.0, 0.5, 0.1113], ["Ga", 0.1667, 0.8333, 0.1113], ["Ga", 0.0, 0.0, 0.1113], ["Ga", 0.1667, 0.3333, 0.1113], ["Ga", 0.3333, 0.6667, 0.1113], ["Ga", 0.3333, 0.1667, 0.1113], ["Ga", 0.5, 0.5, 0.1113], ["Ga", 0.6667, 0.8333, 0.1113], ["Ga", 0.5, 0.0, 0.1113], ["Ga", 0.6667, 0.3333, 0.1113], ["Ga", 0.8333, 0.6667, 0.1113], ["Ga", 0.8333, 0.1667, 0.1113], ["N", 0.1667, 0.6667, 0.125], ["N", 0.3333, 1.0, 0.125], ["N", 0.1667, 0.1667, 0.125], ["N", 0.3333, 0.5, 0.125], ["N", 0.5, 0.8333, 0.125], ["N", 0.5, 0.3333, 0.125], ["N", 0.6667, 0.6667, 0.125], ["N", 0.8333, 1.0, 0.125], ["N", 0.6667, 0.1667, 0.125], ["N", 0.8333, 0.5, 0.125], ["N", 0.0, 0.8333, 0.125], ["N", 1.0, 0.3333, 0.125], ["Ga", 0.1667, 0.6667, 0.167], ["Ga", 0.3333, 1.0, 0.167], ["Ga", 0.1667, 0.1667, 0.167], ["Ga", 0.3333, 0.5, 0.167], ["Ga", 0.5, 0.8333, 0.167], ["Ga", 0.5, 0.3333, 0.167], ["Ga", 0.6667, 0.6667, 0.167], ["Ga", 0.8333, 1.0, 0.167], ["Ga", 0.6667, 0.1667, 0.167], ["Ga", 0.8333, 0.5, 0.167], ["Ga", 0.0, 0.8333, 0.167], ["Ga", 1.0, 0.3333, 0.167], ["N", 0.0, 0.5, 0.1807], ["N", 0.1667, 0.8333, 0.1807], ["N", 0.0, 0.0, 0.1807], ["N", 0.1667, 0.3333, 0.1807], ["N", 0.3333, 0.6667, 0.1807], ["N", 0.3333, 0.1667, 0.1807], ["N", 0.5, 0.5, 0.1807], ["N", 0.6667, 0.8333, 0.1807], ["N", 0.5, 0.0, 0.1807], ["N", 0.6667, 0.3333, 0.1807], ["N", 0.8333, 0.6667, 0.1807], ["N", 0.8333, 0.1667, 0.1807], ["Ga", 0.0, 0.5, 0.2226], ["Ga", 0.1667, 0.8333, 0.2226], ["Ga", 0.0, 0.0, 0.2226], ["Ga", 0.1667, 0.3333, 0.2226], ["Ga", 0.3333, 0.6667, 0.2226], ["Ga", 0.3333, 0.1667, 0.2226], ["Ga", 0.5, 0.5, 0.2226], ["Ga", 0.6667, 0.8333, 0.2226], ["Ga", 0.5, 0.0, 0.2226], ["Ga", 0.6667, 0.3333, 0.2226], ["Ga", 0.8333, 0.6667, 0.2226], ["Ga", 0.8333, 0.1667, 0.2226], ["N", 0.1667, 0.6667, 0.2363], ["N", 0.3333, 1.0, 0.2363], ["N", 0.1667, 0.1667, 0.2363], ["N", 0.3333, 0.5, 0.2363], ["N", 0.5, 0.8333, 0.2363], ["N", 0.5, 0.3333, 0.2363], ["N", 0.6667, 0.6667, 0.2363], ["N", 0.8333, 1.0, 0.2363], ["N", 0.6667, 0.1667, 0.2363], ["N", 0.8333, 0.5, 0.2363], ["N", 0.0, 0.8333, 0.2363], ["N", 1.0, 0.3333, 0.2363], ["H", 0.3333, 1.0, 0.2582], ["H", 0.1667, 0.1667, 0.2582], ["H", 0.3333, 0.5, 0.2582], ["H", 0.5, 0.8333, 0.2582], ["H", 0.6667, 0.6667, 0.2582], ["H", 0.6667, 0.1667, 0.2582], ["H", 0.8333, 0.5, 0.2582], ["H", 0.0, 0.8333, 0.2582], ["H", 1.0, 0.3333, 0.2582], ["Sn", 0.8484, 0.3882, 0.6627], ["O", 0.1637, 0.8275, 0.6408], ["Sn", 0.3089, 0.4757, 0.9397], ["O", 0.8832, 0.7716, 0.804], ["O", 0.616, 0.8223, 0.6987], ["O", 0.7653, 0.1353, 0.8523], ["O", 0.2367, 0.7521, 0.8047], ["O", 0.173, 0.6625, 0.865], ["O", 0.157, 0.3286, 0.9613], ["O", 0.7897, 0.1238, 0.9605], ["O", 0.6924, 0.0614, 0.9052], ["O", 0.8984, 0.2124, 0.6419], ["Hf", 0.9075, 0.2599, 0.7194], ["O", 0.9821, 0.6356, 0.9137], ["O", 0.4811, 0.9821, 0.6934], ["Sn", 0.3054, 0.0067, 0.9335], ["Sn", 0.6695, 0.3687, 0.7201], ["Hf", 0.6448, 0.662, 0.9321], ["O", 0.4405, 0.7976, 0.7462], ["Sn", 0.9742, 0.6184, 0.8706], ["O", 0.5205, 0.9951, 0.6398], ["O", 0.9776, 0.9697, 0.7421], ["O", 0.6298, 0.9826, 0.7765], ["O", 0.8879, 0.2713, 0.7947], ["O", 0.4443, 0.682, 0.805], ["Hf", 0.8387, 0.996, 0.9354], ["O", 0.0092, 0.5219, 0.6385], ["Sn", 0.5426, 0.0103, 0.7372], ["O", 0.655, 0.505, 0.7434], ["O", 0.4819, 0.0124, 0.9593], ["O", 0.9641, 0.6477, 0.7672], ["O", 0.3541, 0.4958, 0.7469], ["Sn", 0.13, 0.1321, 0.7216], ["Sn", 0.9027, 0.4534, 0.7831], ["O", 0.9755, 0.158, 0.909], ["O", 0.2569, 0.2703, 0.7923], ["Sn", 0.75, 0.0674, 0.811], ["O", 0.5111, 0.5422, 0.6919], ["O", 0.5311, 0.4908, 0.8581], ["O", 0.8027, 0.6275, 0.8645], ["Sn", 0.152, 0.1949, 0.8881], ["O", 0.7628, 0.4985, 0.684], ["O", 0.0156, 0.4231, 0.6888], ["O", 0.381, 0.1856, 0.6424], ["Sn", 0.1518, 0.6643, 0.9404], ["O", 0.1698, 0.8363, 0.9606], ["O", 0.3134, 0.2192, 0.8613], ["Sn", 0.2141, 0.0092, 0.8538], ["O", 0.2955, 0.1722, 0.742], ["O", 0.1869, 0.0255, 0.9017], ["O", 0.8546, 0.382, 0.742], ["Sn", 0.0276, 0.8469, 0.667], ["O", 0.0753, 0.7216, 0.6902], ["Hf", 0.5553, 0.0265, 0.8676], ["O", 0.4653, 0.6332, 0.9136], ["O", 0.1851, 0.5291, 0.9142], ["Sn", 0.8019, 0.9108, 0.7212], ["O", 0.3272, 0.5549, 0.857], ["Sn", 0.5198, 0.143, 0.6661], ["Sn", 0.0584, 0.2332, 0.7886], ["Sn", 0.6004, 0.4015, 0.8289], ["O", 0.49, 0.1533, 0.911], ["O", 0.21, 0.2945, 0.6919], ["O", 0.0317, 0.0276, 0.8599], ["O", 0.0039, 0.5597, 0.8193], ["Sn", 0.0674, 0.7709, 0.8032], ["O", 0.2156, 0.3208, 0.6384], ["O", 0.2996, 0.8219, 0.9153], ["Sn", 0.8137, 0.4916, 0.9373], ["O", 0.3801, 0.973, 0.7665], ["O", 0.549, 0.9802, 0.8253], ["O", 0.6448, 0.4844, 0.9151], ["O", 0.744, 0.4671, 0.7984], ["Sn", 0.489, 0.3285, 0.8904], ["O", 0.3638, 0.9742, 0.8622], ["Sn", 0.3676, 0.4834, 0.7879], ["O", 0.3405, 0.6741, 0.6929], ["Sn", 0.5275, 0.6667, 0.8433], ["O", 0.0521, 0.2551, 0.7457], ["O", 0.7904, 0.6383, 0.9594], ["O", 0.1953, 0.9899, 0.8084], ["O", 0.6743, 0.2973, 0.6386], ["O", 0.4835, 0.2365, 0.8063], ["O", 0.9395, 0.1098, 0.6963], ["Hf", 0.4928, 0.8262, 0.6662], ["O", 0.0505, 0.8085, 0.8495], ["Hf", 0.1592, 0.6279, 0.672], ["O", 0.6782, 0.8255, 0.9584], ["O", 0.7478, 0.065, 0.7288], ["Hf", 0.3438, 0.1256, 0.7792], ["O", 0.7906, 0.8294, 0.9054], ["O", 0.844, 0.8013, 0.6894], ["O", 0.5336, 0.4923, 0.6399], ["Sn", 0.6488, 0.1594, 0.9377], ["O", 0.0776, 0.3039, 0.863], ["O", 0.6279, 0.7875, 0.6422], ["Sn", 0.4802, 0.6611, 0.7249], ["O", 0.9966, 0.9922, 0.6384], ["O", 0.7162, 0.8306, 0.8392], ["Hf", 0.3865, 0.3519, 0.6693], ["Sn", 0.7563, 0.6411, 0.7742], ["O", 0.1366, 0.0391, 0.6841], ["O", 0.5094, 0.8219, 0.8702], ["Sn", 0.3362, 0.6891, 0.8902], ["Sn", 0.1277, 0.4898, 0.8413], ["O", 0.8526, 0.6934, 0.6401], ["O", 0.3147, 0.1493, 0.9598], ["O", 0.3238, 0.3402, 0.9101], ["O", 0.8095, 0.3272, 0.9159], ["O", 0.4894, 0.523, 0.9613], ["Sn", 0.8674, 0.8327, 0.8619], ["O", 0.6771, 0.3268, 0.9621], ["O", 0.7285, 0.2437, 0.6922], ["O", 0.9343, 0.4239, 0.8637], ["O", 0.566, 0.1986, 0.7436], ["O", 0.6802, 0.7489, 0.7485], ["Sn", 0.4282, 0.8498, 0.7912], ["Sn", 0.8876, 0.2493, 0.8851], ["O", 0.2993, 0.6401, 0.9626], ["O", 0.3238, 0.6927, 0.6402], ["O", 0.9743, 0.9966, 0.9601], ["O", 0.5626, 0.5406, 0.8029], ["O", 0.6071, 0.2899, 0.8624], ["Sn", 0.6903, 0.6369, 0.6677], ["Sn", 0.0488, 0.1692, 0.6603], ["O", 0.9204, 0.0548, 0.8046], ["O", 0.9829, 0.5219, 0.9626], ["O", 0.4945, 0.2776, 0.6912], ["O", 0.1673, 0.4408, 0.8015]]}, "structure_after_r2scan": {"lattice_angstrom": [[9.567, 5.524, 0.0], [-9.567, 5.524, 0.0], [0.0, 0.0, 46.67]], "sites_fractional": [["Ga", 0.0062, 0.5014, 0.5987], ["Ga", 0.1737, 0.8326, 0.6029], ["Ga", 0.0039, 0.9958, 0.5982], ["Ga", 0.1783, 0.334, 0.6002], ["Ga", 0.3381, 0.6706, 0.6006], ["Ga", 0.3431, 0.1684, 0.6032], ["Ga", 0.5095, 0.5015, 0.6006], ["Ga", 0.6693, 0.8307, 0.6023], ["Ga", 0.51, 0.0031, 0.6], ["Ga", 0.6743, 0.334, 0.6004], ["Ga", 0.8405, 0.6683, 0.6007], ["Ga", 0.8485, 0.1692, 0.6031], ["N", 0.1726, 0.6693, 0.5867], ["N", 0.3398, 0.0009, 0.5886], ["N", 0.1748, 0.1645, 0.5872], ["N", 0.3427, 0.5047, 0.588], ["N", 0.5066, 0.8349, 0.5873], ["N", 0.5065, 0.3334, 0.5873], ["N", 0.674, 0.6687, 0.5874], ["N", 0.835, 0.9969, 0.5877], ["N", 0.6794, 0.169, 0.5878], ["N", 0.8378, 0.5011, 0.587], ["N", 0.0078, 0.8306, 0.5869], ["N", 0.0114, 0.3362, 0.5871], ["Ga", 0.1676, 0.6679, 0.5453], ["Ga", 0.3335, 0.0002, 0.5463], ["Ga", 0.1685, 0.1666, 0.5455], ["Ga", 0.3345, 0.5009, 0.5457], ["Ga", 0.5011, 0.8336, 0.5456], ["Ga", 0.5003, 0.3328, 0.5457], ["Ga", 0.6677, 0.6675, 0.5456], ["Ga", 0.8324, 0.9996, 0.5458], ["Ga", 0.669, 0.1672, 0.5459], ["Ga", 0.8334, 0.5002, 0.5453], ["Ga", 0.0012, 0.8323, 0.5454], ["Ga", 0.0011, 0.3331, 0.5455], ["N", 0.0, 0.5, 0.5318], ["N", 0.1667, 0.8333, 0.5318], ["N", 0.0, 0.0, 0.5318], ["N", 0.1667, 0.3333, 0.5318], ["N", 0.3333, 0.6667, 0.5318], ["N", 0.3333, 0.1667, 0.5318], ["N", 0.5, 0.5, 0.5318], ["N", 0.6667, 0.8333, 0.5318], ["N", 0.5, 0.0, 0.5318], ["N", 0.6667, 0.3333, 0.5318], ["N", 0.8333, 0.6667, 0.5318], ["N", 0.8333, 0.1667, 0.5318], ["Ga", 0.0, 0.5, 0.4899], ["Ga", 0.1667, 0.8333, 0.4899], ["Ga", 0.0, 0.0, 0.4899], ["Ga", 0.1667, 0.3333, 0.4899], ["Ga", 0.3333, 0.6667, 0.4899], ["Ga", 0.3333, 0.1667, 0.4899], ["Ga", 0.5, 0.5, 0.4899], ["Ga", 0.6667, 0.8333, 0.4899], ["Ga", 0.5, 0.0, 0.4899], ["Ga", 0.6667, 0.3333, 0.4899], ["Ga", 0.8333, 0.6667, 0.4899], ["Ga", 0.8333, 0.1667, 0.4899], ["N", 0.1667, 0.6667, 0.4762], ["N", 0.3333, 1.0, 0.4762], ["N", 0.1667, 0.1667, 0.4762], ["N", 0.3333, 0.5, 0.4762], ["N", 0.5, 0.8333, 0.4762], ["N", 0.5, 0.3333, 0.4762], ["N", 0.6667, 0.6667, 0.4762], ["N", 0.8333, 1.0, 0.4762], ["N", 0.6667, 0.1667, 0.4762], ["N", 0.8333, 0.5, 0.4762], ["N", 0.0, 0.8333, 0.4762], ["N", 1.0, 0.3333, 0.4762], ["Ga", 0.1667, 0.6667, 0.4342], ["Ga", 0.3333, 1.0, 0.4342], ["Ga", 0.1667, 0.1667, 0.4342], ["Ga", 0.3333, 0.5, 0.4342], ["Ga", 0.5, 0.8333, 0.4342], ["Ga", 0.5, 0.3333, 0.4342], ["Ga", 0.6667, 0.6667, 0.4342], ["Ga", 0.8333, 1.0, 0.4342], ["Ga", 0.6667, 0.1667, 0.4342], ["Ga", 0.8333, 0.5, 0.4342], ["Ga", 0.0, 0.8333, 0.4342], ["Ga", 1.0, 0.3333, 0.4342], ["N", 0.0, 0.5, 0.4205], ["N", 0.1667, 0.8333, 0.4205], ["N", 0.0, 0.0, 0.4205], ["N", 0.1667, 0.3333, 0.4205], ["N", 0.3333, 0.6667, 0.4205], ["N", 0.3333, 0.1667, 0.4205], ["N", 0.5, 0.5, 0.4205], ["N", 0.6667, 0.8333, 0.4205], ["N", 0.5, 0.0, 0.4205], ["N", 0.6667, 0.3333, 0.4205], ["N", 0.8333, 0.6667, 0.4205], ["N", 0.8333, 0.1667, 0.4205], ["Ga", 0.0, 0.5, 0.3786], ["Ga", 0.1667, 0.8333, 0.3786], ["Ga", 0.0, 0.0, 0.3786], ["Ga", 0.1667, 0.3333, 0.3786], ["Ga", 0.3333, 0.6667, 0.3786], ["Ga", 0.3333, 0.1667, 0.3786], ["Ga", 0.5, 0.5, 0.3786], ["Ga", 0.6667, 0.8333, 0.3786], ["Ga", 0.5, 0.0, 0.3786], ["Ga", 0.6667, 0.3333, 0.3786], ["Ga", 0.8333, 0.6667, 0.3786], ["Ga", 0.8333, 0.1667, 0.3786], ["N", 0.1667, 0.6667, 0.3649], ["N", 0.3333, 1.0, 0.3649], ["N", 0.1667, 0.1667, 0.3649], ["N", 0.3333, 0.5, 0.3649], ["N", 0.5, 0.8333, 0.3649], ["N", 0.5, 0.3333, 0.3649], ["N", 0.6667, 0.6667, 0.3649], ["N", 0.8333, 1.0, 0.3649], ["N", 0.6667, 0.1667, 0.3649], ["N", 0.8333, 0.5, 0.3649], ["N", 0.0, 0.8333, 0.3649], ["N", 1.0, 0.3333, 0.3649], ["H", 0.3333, 1.0, 0.343], ["H", 0.1667, 0.1667, 0.343], ["H", 0.3333, 0.5, 0.343], ["H", 0.5, 0.8333, 0.343], ["H", 0.6667, 0.6667, 0.343], ["H", 0.6667, 0.1667, 0.343], ["H", 0.8333, 0.5, 0.343], ["H", 0.0, 0.8333, 0.343], ["H", 1.0, 0.3333, 0.343], ["Ga", 0.992, 0.5, 0.0017], ["Ga", 0.1611, 0.8362, 0.0009], ["Ga", 0.9954, 0.0015, 0.999], ["Ga", 0.1593, 0.331, 0.9998], ["Ga", 0.3255, 0.6644, 0.0016], ["Ga", 0.3251, 0.1647, 0.9984], ["Ga", 0.4921, 0.5003, 0.0006], ["Ga", 0.6619, 0.8334, 1.0], ["Ga", 0.4908, 0.9998, 0.9991], ["Ga", 0.6597, 0.3326, 0.0018], ["Ga", 0.8241, 0.6657, 0.9996], ["Ga", 0.8241, 0.1629, 0.9999], ["N", 0.1595, 0.6678, 0.0143], ["N", 0.3277, 0.0002, 0.0141], ["N", 0.1607, 0.1655, 0.0137], ["N", 0.3257, 0.4983, 0.0147], ["N", 0.4946, 0.8343, 0.0128], ["N", 0.4924, 0.3327, 0.0132], ["N", 0.6601, 0.6666, 0.0141], ["N", 0.8279, 0.9996, 0.014], ["N", 0.6587, 0.1643, 0.0138], ["N", 0.8257, 0.5007, 0.0144], ["N", 0.9921, 0.8321, 0.0129], ["N", 0.9906, 0.3314, 0.0132], ["Ga", 0.1659, 0.6672, 0.0559], ["Ga", 0.3331, 0.0006, 0.0555], ["Ga", 0.1661, 0.1664, 0.0551], ["Ga", 0.3323, 0.4994, 0.0559], ["Ga", 0.4998, 0.8341, 0.0551], ["Ga", 0.4982, 0.3329, 0.0552], ["Ga", 0.666, 0.6668, 0.0556], ["Ga", 0.8331, 0.0, 0.0554], ["Ga", 0.6657, 0.1659, 0.0555], ["Ga", 0.8324, 0.5006, 0.0559], ["Ga", 0.9987, 0.8334, 0.0551], ["Ga", 0.9989, 0.3326, 0.0553], ["N", 0.0, 0.5, 0.0694], ["N", 0.1667, 0.8333, 0.0694], ["N", 0.0, 0.0, 0.0694], ["N", 0.1667, 0.3333, 0.0694], ["N", 0.3333, 0.6667, 0.0694], ["N", 0.3333, 0.1667, 0.0694], ["N", 0.5, 0.5, 0.0694], ["N", 0.6667, 0.8333, 0.0694], ["N", 0.5, 0.0, 0.0694], ["N", 0.6667, 0.3333, 0.0694], ["N", 0.8333, 0.6667, 0.0694], ["N", 0.8333, 0.1667, 0.0694], ["Ga", 0.0, 0.5, 0.1113], ["Ga", 0.1667, 0.8333, 0.1113], ["Ga", 0.0, 0.0, 0.1113], ["Ga", 0.1667, 0.3333, 0.1113], ["Ga", 0.3333, 0.6667, 0.1113], ["Ga", 0.3333, 0.1667, 0.1113], ["Ga", 0.5, 0.5, 0.1113], ["Ga", 0.6667, 0.8333, 0.1113], ["Ga", 0.5, 0.0, 0.1113], ["Ga", 0.6667, 0.3333, 0.1113], ["Ga", 0.8333, 0.6667, 0.1113], ["Ga", 0.8333, 0.1667, 0.1113], ["N", 0.1667, 0.6667, 0.125], ["N", 0.3333, 1.0, 0.125], ["N", 0.1667, 0.1667, 0.125], ["N", 0.3333, 0.5, 0.125], ["N", 0.5, 0.8333, 0.125], ["N", 0.5, 0.3333, 0.125], ["N", 0.6667, 0.6667, 0.125], ["N", 0.8333, 1.0, 0.125], ["N", 0.6667, 0.1667, 0.125], ["N", 0.8333, 0.5, 0.125], ["N", 0.0, 0.8333, 0.125], ["N", 1.0, 0.3333, 0.125], ["Ga", 0.1667, 0.6667, 0.167], ["Ga", 0.3333, 1.0, 0.167], ["Ga", 0.1667, 0.1667, 0.167], ["Ga", 0.3333, 0.5, 0.167], ["Ga", 0.5, 0.8333, 0.167], ["Ga", 0.5, 0.3333, 0.167], ["Ga", 0.6667, 0.6667, 0.167], ["Ga", 0.8333, 1.0, 0.167], ["Ga", 0.6667, 0.1667, 0.167], ["Ga", 0.8333, 0.5, 0.167], ["Ga", 0.0, 0.8333, 0.167], ["Ga", 1.0, 0.3333, 0.167], ["N", 0.0, 0.5, 0.1807], ["N", 0.1667, 0.8333, 0.1807], ["N", 0.0, 0.0, 0.1807], ["N", 0.1667, 0.3333, 0.1807], ["N", 0.3333, 0.6667, 0.1807], ["N", 0.3333, 0.1667, 0.1807], ["N", 0.5, 0.5, 0.1807], ["N", 0.6667, 0.8333, 0.1807], ["N", 0.5, 0.0, 0.1807], ["N", 0.6667, 0.3333, 0.1807], ["N", 0.8333, 0.6667, 0.1807], ["N", 0.8333, 0.1667, 0.1807], ["Ga", 0.0, 0.5, 0.2226], ["Ga", 0.1667, 0.8333, 0.2226], ["Ga", 0.0, 0.0, 0.2226], ["Ga", 0.1667, 0.3333, 0.2226], ["Ga", 0.3333, 0.6667, 0.2226], ["Ga", 0.3333, 0.1667, 0.2226], ["Ga", 0.5, 0.5, 0.2226], ["Ga", 0.6667, 0.8333, 0.2226], ["Ga", 0.5, 0.0, 0.2226], ["Ga", 0.6667, 0.3333, 0.2226], ["Ga", 0.8333, 0.6667, 0.2226], ["Ga", 0.8333, 0.1667, 0.2226], ["N", 0.1667, 0.6667, 0.2363], ["N", 0.3333, 1.0, 0.2363], ["N", 0.1667, 0.1667, 0.2363], ["N", 0.3333, 0.5, 0.2363], ["N", 0.5, 0.8333, 0.2363], ["N", 0.5, 0.3333, 0.2363], ["N", 0.6667, 0.6667, 0.2363], ["N", 0.8333, 1.0, 0.2363], ["N", 0.6667, 0.1667, 0.2363], ["N", 0.8333, 0.5, 0.2363], ["N", 0.0, 0.8333, 0.2363], ["N", 1.0, 0.3333, 0.2363], ["H", 0.3333, 1.0, 0.2582], ["H", 0.1667, 0.1667, 0.2582], ["H", 0.3333, 0.5, 0.2582], ["H", 0.5, 0.8333, 0.2582], ["H", 0.6667, 0.6667, 0.2582], ["H", 0.6667, 0.1667, 0.2582], ["H", 0.8333, 0.5, 0.2582], ["H", 0.0, 0.8333, 0.2582], ["H", 1.0, 0.3333, 0.2582], ["Sn", 0.8573, 0.4663, 0.6671], ["O", 0.1666, 0.8214, 0.6429], ["Sn", 0.3037, 0.4798, 0.9398], ["O", 0.9001, 0.7932, 0.8011], ["O", 0.6171, 0.8314, 0.6982], ["O", 0.7697, 0.1468, 0.8524], ["O", 0.2485, 0.7519, 0.8018], ["O", 0.1713, 0.67, 0.8649], ["O", 0.1509, 0.3332, 0.9612], ["O", 0.7858, 0.1278, 0.9605], ["O", 0.6879, 0.0707, 0.9047], ["O", 0.9031, 0.1833, 0.6404], ["Hf", 0.9142, 0.2787, 0.7167], ["O", 0.9763, 0.6432, 0.9128], ["O", 0.4966, 0.0041, 0.6933], ["Sn", 0.3038, 0.0127, 0.9337], ["Sn", 0.6577, 0.374, 0.7218], ["Hf", 0.6416, 0.6708, 0.9331], ["O", 0.4497, 0.809, 0.746], ["Sn", 0.9729, 0.63, 0.8701], ["O", 0.53, 0.0095, 0.6399], ["O", 0.9755, 0.9816, 0.7425], ["O", 0.6454, 0.9913, 0.7762], ["O", 0.8927, 0.2784, 0.7951], ["O", 0.4511, 0.6897, 0.8063], ["Hf", 0.8356, 0.9957, 0.936], ["O", 0.0104, 0.5205, 0.6379], ["Sn", 0.549, 0.0217, 0.7376], ["O", 0.6337, 0.4987, 0.7468], ["O", 0.4792, 0.0179, 0.9591], ["O", 0.9637, 0.6583, 0.7661], ["O", 0.3567, 0.5105, 0.7483], ["Sn", 0.1309, 0.1412, 0.7221], ["Sn", 0.9054, 0.4597, 0.7825], ["O", 0.9714, 0.1588, 0.9082], ["O", 0.2638, 0.2778, 0.79], ["Sn", 0.7569, 0.0753, 0.8118], ["O", 0.4989, 0.5532, 0.6913], ["O", 0.5322, 0.5054, 0.8583], ["O", 0.8083, 0.6422, 0.8561], ["Sn", 0.1481, 0.1948, 0.8878], ["O", 0.7377, 0.523, 0.6886], ["O", 0.0215, 0.4423, 0.6884], ["O", 0.3903, 0.1919, 0.6426], ["Sn", 0.148, 0.6701, 0.9405], ["O", 0.1679, 0.8417, 0.9606], ["O", 0.3148, 0.2287, 0.8611], ["Sn", 0.2237, 0.021, 0.8525], ["O", 0.2948, 0.1676, 0.7411], ["O", 0.1875, 0.0312, 0.9007], ["O", 0.8538, 0.3904, 0.742], ["Sn", 0.0205, 0.8451, 0.6663], ["O", 0.025, 0.6826, 0.6859], ["Hf", 0.5603, 0.0364, 0.8677], ["O", 0.458, 0.6375, 0.914], ["O", 0.178, 0.534, 0.9141], ["Sn", 0.8042, 0.9262, 0.7204], ["O", 0.3267, 0.5647, 0.8576], ["Sn", 0.5433, 0.1678, 0.6657], ["Sn", 0.0645, 0.2433, 0.7878], ["Sn", 0.6156, 0.424, 0.8305], ["O", 0.488, 0.1624, 0.9114], ["O", 0.2115, 0.2965, 0.6919], ["O", 0.0396, 0.0311, 0.8566], ["O", 0.0157, 0.5682, 0.8166], ["Sn", 0.0879, 0.7799, 0.8004], ["O", 0.2184, 0.3149, 0.6384], ["O", 0.2959, 0.8279, 0.9152], ["Sn", 0.8101, 0.4979, 0.9372], ["O", 0.3916, 0.982, 0.7675], ["O", 0.5541, 0.9912, 0.8249], ["O", 0.6451, 0.4929, 0.9143], ["O", 0.7543, 0.4819, 0.7988], ["Sn", 0.4864, 0.3359, 0.8911], ["O", 0.3679, 0.9812, 0.8623], ["Sn", 0.3766, 0.492, 0.789], ["O", 0.3394, 0.6997, 0.6932], ["Sn", 0.5296, 0.6817, 0.8457], ["O", 0.0529, 0.2678, 0.7451], ["O", 0.7849, 0.64, 0.9601], ["O", 0.2113, 0.9989, 0.8064], ["O", 0.695, 0.329, 0.6402], ["O", 0.4914, 0.2596, 0.8074], ["O", 0.9432, 0.1203, 0.6964], ["Hf", 0.4965, 0.8415, 0.6663], ["O", 0.0649, 0.8152, 0.8452], ["Hf", 0.165, 0.6373, 0.6695], ["O", 0.6727, 0.8303, 0.9603], ["O", 0.7492, 0.082, 0.7265], ["Hf", 0.3642, 0.1442, 0.7782], ["O", 0.7745, 0.831, 0.9096], ["O", 0.8418, 0.8172, 0.6876], ["O", 0.5303, 0.4999, 0.64], ["Sn", 0.6474, 0.1654, 0.9379], ["O", 0.0774, 0.3116, 0.8635], ["O", 0.6324, 0.796, 0.6423], ["Sn", 0.4819, 0.6697, 0.7249], ["O", 0.0031, 0.9815, 0.6374], ["O", 0.7142, 0.849, 0.836], ["Hf", 0.3866, 0.3562, 0.6691], ["Sn", 0.7566, 0.6474, 0.7736], ["O", 0.1291, 0.0351, 0.6849], ["O", 0.5099, 0.8296, 0.8708], ["Sn", 0.3331, 0.6956, 0.8909], ["Sn", 0.1287, 0.4963, 0.8417], ["O", 0.8435, 0.6753, 0.641], ["O", 0.3118, 0.1542, 0.9599], ["O", 0.318, 0.3435, 0.91], ["O", 0.8111, 0.3353, 0.916], ["O", 0.4812, 0.5228, 0.9617], ["Sn", 0.8879, 0.8459, 0.8422], ["O", 0.6757, 0.3319, 0.962], ["O", 0.7403, 0.2831, 0.6921], ["O", 0.9323, 0.4342, 0.8627], ["O", 0.5641, 0.2067, 0.7464], ["O", 0.6876, 0.7568, 0.7469], ["Sn", 0.4432, 0.8586, 0.7909], ["Sn", 0.8902, 0.261, 0.8855], ["O", 0.2933, 0.6433, 0.9627], ["O", 0.3323, 0.6983, 0.6397], ["O", 0.9735, 0.9982, 0.9604], ["O", 0.5766, 0.5572, 0.8025], ["O", 0.61, 0.3037, 0.8632], ["Sn", 0.6789, 0.6574, 0.6667], ["Sn", 0.05, 0.1582, 0.6598], ["O", 0.9309, 0.0663, 0.8059], ["O", 0.9792, 0.5293, 0.9624], ["O", 0.4917, 0.2817, 0.6921], ["O", 0.1765, 0.4443, 0.8031]]}, "definitions": "The barrier for holes is the channel's valence edge less the insulator's, and that for electrons is the insulator's conduction edge less the channel's. By our own rule, the glass's valence edge passes over one filled level for every 20 anions, which in oxides usually puts it 0.2 to 0.7 eV under the highest, and with nitrogen can put it further. Its conduction edge passes over up to as many empty levels that are spread over fewer than ten atoms.", "run_times": ["r²SCAN and HSE06 on the channel's crystal (4 atoms): 11 s on 16 vCPUs (Intel Xeon).", "melt, quench and vibrations of the glass with PET-MAD, 6 runs (105 atoms): 2,421 to 2,535 s each on 4 vCPUs (AMD EPYC).", "r²SCAN relaxation of the glass in the DFT code, 6 runs (105 atoms): 154 to 639 s each on 16 vCPUs (AMD EPYC, Intel Xeon).", "levels of the glass in the DFT code, once with HSE06 and twice with dielectric-dependent PBE0, 6 runs (105 atoms): 308 to 719 s each on 16 vCPUs (AMD EPYC, Intel Xeon).", "melt and quench of the insulator on the channel with PET-MAD, 10 runs (297 atoms): 724 to 1,535 s each on 16 vCPUs (AMD EPYC, Intel Xeon).", "r²SCAN relaxation of the stack in the DFT code, 10 runs (387 atoms): 436 to 2,059 s each on 16 vCPUs (AMD EPYC, Intel Xeon)."]}